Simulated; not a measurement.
{"formula": "Cu3(OH)2F4", "space_group": "P2_1/c", "property": "altermagnetism and spin splitting", "method": {"name": "r²SCAN+U (U = 3 eV on Cu)", "program": "dft", "known_error": "Its classing of a given order agreed with a second analysis for all 137 antiferromagnets in our tests, and r²SCAN overstated the largest splitting by 40% in the one metal that we set against photoemission (Yang et al., arXiv:2405.12575)."}, "notes": ["These values belong to the calculated collinear order, which may well not be the real one, and another order would have others.", "A mean splitting is over a k-mesh with points where symmetry allows no splitting, which in our tests made it typically 5% too low, and can hide most of a small one.", "The remaining notes are on the crystal's structure and ground state.", "In our tests on five chlorides and bromides, the gap in r²SCAN with a U was up to 1.5 eV too narrow. We have tested no fluoride, whose gap may be several eV too narrow.", "r²SCAN+U can choose the wrong magnetic order, or give one to a crystal that really has none."], "caution": "The crystal's structure or ground state is in some doubt; see the notes after the results.", "values": {"is_altermagnet": true, "largest_spin_moment_within_a_sphere_μB": 0.77, "wave_type": "d", "mean_splitting_in_the_top_1_eV_of_filled_states_eV": 0.043, "mean_splitting_in_the_bottom_1_eV_of_empty_states_eV": 0.012, "largest_splitting_in_those_filled_states_eV": 0.215, "is_clearly_below_other_sorts_of_order": false, "best_other_order_less_best_altermagnet_meV_per_magnetic_atom": null}, "structure": {"cell": {"a": 5.489, "b": 4.775, "c": 9.849, "beta": 121.38}, "sites": [["Cu", "2a", 0, 0, 0], ["Cu", "4e", 0.335, 0.0423, 0.8245], ["O", "4e", 0.3327, 0.1736, 0.0143], ["H", "4e", 0.3335, 0.1291, 0.5427], ["F", "4e", 0.0378, 0.208, 0.1801], ["F", "4e", 0.3254, 0.6472, 0.1505]], "relaxed_in": "r²SCAN+U (U = 3 eV on Cu)", "starting_structure": "a measured one from the Crystallography Open Database"}, "ground_state": {"method": "r²SCAN+U", "program": "dft", "energy_above_hull_meV_per_atom": 0, "magnetic_order": "antiferromagnetic", "kind_of_order_is_decided_in_this_method": false}, "notes_on_the_results": {"notes": ["In the calculated order, spins are parallel out to 3.12 Å, and opposed in all of the Cu1–Cu2 pairs at 3.50 Å and in all of the Cu2–Cu2 pairs at 3.73 Å. An element's sites are numbered as they come in the structure. The real crystal's pattern can be another.", "It is an altermagnet, of d-wave type. No translation or inversion takes one spin's atoms to the other's, but a twofold screw rotation does. So the two spins' bands are split, with a sign that changes across two surfaces through Γ. Of the orders that were searched, the best that isn't an altermagnet came out no higher than it. An order that alternates from cell to cell is no altermagnet. For each of the 7 distinct ways to double the cell, the one that is most like this order was also run, with no atom moved from this order's own relaxed structure. The lowest of those, which alternates across the (1 0 −1) planes, lies within 0.5 meV per Cu of it, which is too close to rank.", "The splittings leave out spin–orbit coupling, and are between each band and the same band of the other spin at its k-point. The largest splitting found in the top 1 eV of the filled states is 0.21 eV, between −1.19 and −0.97 eV from the valence top, at a point near k = (0.17, 0.29, −0.06). Bands are paired in order of energy, which understates a splitting where they cross. Here k is in the reciprocal axes of the conventional cell.", "The remaining notes are on the crystal's structure and ground state.", "The magnetic order is undecided, since the lowest states are too close to rank with confidence.", "The gap depends on the order: in r²SCAN+U and on the same k-points, another state, with a net moment of 1.0 μB per formula unit, has a gap that is 0.09 eV wider."]}, "run_times": {"this_property": ["r²SCAN+U single point, 8 runs (spin-polarised): from 18 s (22 atoms, 96 k-points) to 89 s (44 atoms, 48 k-points) on 16 vCPUs (AMD EPYC), summing to 6.8 min."]}}